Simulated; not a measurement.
{"step": "Ni(CH2CHCH2)(Cp)* → Ni(Cp)* + CH2CHCH2*", "abbreviations": {"Cp": "cyclopentadienyl, C5H5"}, "face": "Ni₂Al₃(10-11)", "about": "Part of a network of reactions for the thermal atomic layer deposition of Ni2Al3 on itself. The slab was cut from the crystal at rev-vdW-DF2's lattice (a = 4.023, c = 4.895 Å), and is 8.5 Å thick, with its lowest 56% of atoms held and Al outermost. In rev-vdW-DF2 it had the lowest surface energy of 27 endings of 9 low-index faces that aren't polar, each in its smallest cell, at chemical potentials midway between those of the film's equilibria with its two neighbouring solids. In rev-vdW-DF2's tests of this slab with Cl, CO and an adatom, a finer k-mesh than the energies' moved an energy of adsorption by up to 0.01 eV (0.9%), a wider cell (where the site was the same) by 0.01 eV (0.9%), and more held layers by 0.04 eV (2.9%), where the percentages are of those energies' mean size.", "method": "Plane-wave PAW DFT in our DFT code. rev-vdW-DF2 made the structures and vibrations, from starts that learned potentials proposed, and r²SCAN+rVV10, optB88-vdW and RPBE are single points on those structures. optB88-vdW is close kin to rev-vdW-DF2, so their agreement shows little, and RPBE has no dispersion, so it binds large fragments too weakly. A star marks what is adsorbed. Each fragment is alone in its cell on a clean face, where a film that grows is crowded and rough. Energies are electronic, with no zero-point energy unless they say so. The slab is Al60Ni30, with its lowest 50 atoms held, in a cell of 1.21 nm² by 27.5 Å, with a dipole correction. Its k-mesh is 2×2 shifted for structures and 3×3 for energies, which are extrapolated from a Gaussian smearing of 0.2 eV. Each energy had a search for lower electronic states. rev-vdW-DF2's also tested for a magnet, and the other methods have spin only where it found one. Wavenumbers are with the slab held still, so by the reduced mass the stretch of a bond to one of its atoms is too low, by up to about half where that atom is much the lighter. Reactants and products are each at their lowest found, and apart, from runs that aren't among those timed here. For a metal complex that any cycle doses, a whole silane, H2, O2, O3 and N2O, that is only among the forms in which it lands from the gas. Free molecules and solids were relaxed in rev-vdW-DF2 too, in cells and meshes of their own, and each method has one cutoff for them and the slab. Atoms count as bonded within 1.22 times the sum of their covalent radii plus 0.1 Å, and hollows of different stacking aren't told apart.", "search": "The learned potential PET-MAD began 32 scans, and refined the lowest, which it also tried at 24 other places. Another learned potential climbed from 32 copies of the lowest tops. DFT tried 5 of the lowest paths, and a lower one may exist. Moves between sites and conformers are taken to be faster than the step. One calculator jumped between all these structures, which is the likely cause of any warning on its trajectory's energy.", "known_errors": ["Against 15 barriers of small molecules on Ru, Rh, Ir and NiAl, derived from measurements (three are those of functionals that match molecular beams, one of them RPBE), the mean absolute error was 0.41 eV (46% of the mean size) in rev-vdW-DF2, 0.50 (55%) in r²SCAN+rVV10, 0.35 (39%) in optB88-vdW and 0.16 (18%) in RPBE. On average rev-vdW-DF2 put the 7 from the gas 0.56 eV (77%) too low, the 5 splittings on the surface 0.29 eV (31%) too low and the 3 recombinations 0.28 eV (22%) too high. In rev-vdW-DF2, 29 differences between them of over 0.2 eV (0.87 on average) were 58% off, and 86% had the right sign. So rev-vdW-DF2 missed our pass mark (0.2 eV and 25%, with differences under 50% off and 85% right in sign). RPBE met it. Trends between faces are barely tested. No measured case had a halogen, a precursor or a large ligand, or was on Mo or a silicide.", "In all 26 whole reactions that were checked against tabulated enthalpies (of metal halides, carbonyls and RuO₄), all four methods put the way from the gaseous precursor to the film too far uphill, by a mean 1.6 to 1.9 eV a molecule (47% to 57% of the mean size). Their spread doesn't show this error, and how it's shared among the steps is unknown.", "A random 162 steps were searched again on PET-MAD alone, about three times as hard and from another seed. In rev-vdW-DF2 its top was over 0.1 eV lower (about 14% of a typical barrier) in 24, and that much higher in 11. Only 10 of the lower ones were converged saddles that lead to the products, and those were at most 0.5 eV lower.", "As a test of the program alone, VASP made r²SCAN+rVV10 single points on the same structures for 1099 steps of smaller fragments without spin. Its barriers differed from our DFT code's by a mean 0.004 eV (0.6% of their mean size), and by at most 0.03."], "outcome": "The top is a saddle that was converged on DFT's forces, with a negative curvature along its mode. DFT relaxations from its two sides gave the structures before and after it. Those could stop at 0.05 eV/Å, so either may be a shelf and no true minimum.", "top_above_the_reactants_eV": {"rev-vdW-DF2": 0.29, "r²SCAN+rVV10": 0.4, "optB88-vdW": 0.31, "RPBE": 0.65, "range": "0.36 eV, 87% of their mean size (0.11 eV without RPBE)"}, "top_above_the_free_molecule_eV": {"rev-vdW-DF2": -0.87, "r²SCAN+rVV10": -0.87, "optB88-vdW": -0.96, "RPBE": 0.28, "range": "1.24 eV, 166% of their mean size (0.09 eV without RPBE)", "signs": "differ, but only by RPBE's"}, "reaction_energy_eV": {"rev-vdW-DF2": -3.51, "r²SCAN+rVV10": -3.61, "optB88-vdW": -3.54, "RPBE": -3.1, "range": "0.51 eV, 15% of their mean size (0.10 eV without RPBE)", "signs": "agree"}, "rates": {"about": "By transition-state theory, at kT/h over the highest in free energy of the top and the two sides, with no tunnelling, diffusion or count of equivalent paths. Where two fragments meet, a constant is per site, and is to be multiplied by both coverages. The adsorbate's atoms vibrate harmonically on a rigid slab, with imaginary modes and those under 50 cm⁻¹ raised to that, which understates the entropy of what is loosely bound.", "°C": [200, 300, 400], "forward": {"rev-vdW-DF2_zero_point_change_to_the_top_eV": -0.03, "rev-vdW-DF2_prefactor_over_the_top_at_300_°C_per_s": "4.1e+12", "log10_rate_constant_per_s": {"rev-vdW-DF2": [9.8, 10.3, 10.7], "r²SCAN+rVV10": [8.7, 9.4, 9.9], "optB88-vdW": [9.6, 10.2, 10.6], "RPBE": [6.0, 7.2, 8.0], "range": [3.8, 3.1, 2.7], "range_without_RPBE": [1.1, 0.9, 0.8]}}, "backward": {"rev-vdW-DF2_zero_point_change_to_the_top_eV": -0.04, "rev-vdW-DF2_prefactor_over_the_top_at_300_°C_per_s": "1.6e+13", "log10_rate_constant_per_s": {"rev-vdW-DF2": [-26.9, -19.8, -14.9], "r²SCAN+rVV10": [-29.0, -21.6, -16.4], "optB88-vdW": [-27.4, -20.3, -15.2], "RPBE": [-26.4, -19.4, -14.5], "range": [2.6, 2.2, 1.9], "range_without_RPBE": [2.1, 1.8, 1.5]}}, "from_the_gas": {"about": "Of an ideal gas that is trapped at every collision, and then either leaves or takes this step, on 15 sites a nm².", "collisions_per_site_and_s_at_10_Pa": [6300.0, 5700.0, 5300.0], "log10_chance_per_collision": {"rev-vdW-DF2": [0.0, 0.0, 0.0], "r²SCAN+rVV10": [0.0, 0.0, 0.0], "optB88-vdW": [0.0, 0.0, 0.0], "RPBE": [-7.7, -7.1, -6.7], "range": [7.7, 7.1, 6.7], "range_without_RPBE": [0.0, 0.0, 0.0]}}}, "in_rev-vdW-DF2": {"apart": {"Ni(CH2CHCH2)(Cp)*": "C to 1 Al (×2)", "Ni(Cp)*": "Ni to 4 Al", "CH2CHCH2*": "C to 1 Al (×3)"}, "along_the_path": {"before": {"eV_against_the_top_on_the_structures_mesh": -0.07, "parting_Ni1–C7_Å": 2.1, "bonded": "Ni to 1 Al; C to 1 Al (×2)"}, "top": {"eV_against_the_top_on_the_structures_mesh": 0.0, "parting_Ni1–C7_Å": 2.21, "bonded": "Ni to 1 Al; C to 1 Al (×2)"}, "after": {"eV_against_the_top_on_the_structures_mesh": -2.94, "parting_Ni1–C7_Å": 3.42, "bonded": "Ni to 4 Al; C to 1 Al (×2)"}}, "at_the_top": {"bonds_to_the_slab_Å": {"Ni1–Al(s)": [2.54], "C2–Al(s)": [2.24], "C7–Al(s)": [2.09]}, "own_bonds_Å": {"C2–C5": 1.41, "Ni1–C7": 2.21, "C5–C7": 1.44, "Ni1–H9": 1.61, "C7–H9": 1.17, "Ni1–C10": 2.07, "Ni1–C12": 2.18, "C10–C12": 1.42, "Ni1–C14": 2.2, "C12–C14": 1.43, "Ni1–C16": 2.15, "C14–C16": 1.43, "Ni1–C18": 2.03, "C10–C18": 1.45, "C16–C18": 1.43}, "bader_charge_e": -1.28, "bader_charges_e": {"Ni1": 0.13, "C2": -0.41, "C5": -0.11, "C7": -0.59, "C10": -0.12, "C12": -0.1, "C14": -0.1, "C16": -0.1, "C18": -0.13}, "work_function_eV": {"clean": 3.87, "with_it": 3.75}, "largest_move_of_a_slab_atom_Å": 0.3, "wavenumbers_cm-1": "54i 36 43 61 90 103 123 145 217 244 251 254 351 360 388 471 555 573 588 694 748 752 782 789 808 813 828 846 858 894 945 971 995 1030 1036 1094 1103 1192 1236 1239 1313 1324 1375 1396 1409 1455 1610 2120 2943 2989 3003 3086 3091 3102 3126 3140 3148", "structure_Å": "Ni1 0.00 0.00 2.71; C2 -1.58 -3.44 2.44; H3 -2.58 -3.59 2.87; H4 -0.85 -4.21 2.69; C5 -1.11 -2.13 2.21; H6 -0.07 -2.09 1.85; C7 -1.91 -0.95 2.11; H8 -2.82 -0.96 2.72; H9 -1.50 0.15 2.13; C10 1.22 1.54 3.35; H11 1.49 2.42 2.77; C12 0.19 1.46 4.32; H13 -0.52 2.24 4.57; C14 0.23 0.15 4.90; H15 -0.47 -0.23 5.64; C16 1.30 -0.57 4.31; H17 1.60 -1.59 4.56; C18 1.91 0.27 3.33; H19 2.81 0.03 2.76; Al(s) 0.56 -0.12 0.23; Al(s) -1.59 -3.70 0.21; Al(s) -2.18 -0.71 0.05"}}, "notes": ["Ni(CH2CHCH2)(Cp)* is taken as it lands from the gas, with no full bond from its Ni to the slab. A form with one may be much lower, and may be the one in which it lands on another face."], "run_times": ["a search for a fragment's poses with the learned potential PET-MAD (109 atoms): 1,379 s on 16 vCPUs (Intel Xeon).", "a search for a step's saddles with the learned potential PET-MAD (109 atoms): 2,531 s on 16 vCPUs (AMD EPYC).", "rev-vdW-DF2 search for a saddle and its ends in our DFT code, with the learned potential PET-MAD choosing the steps, 2 runs (109 atoms): 756 to 4,215 s each on 16 vCPUs (AMD EPYC, Intel Xeon).", "rev-vdW-DF2 relaxation of a slab in our DFT code (90 atoms): 31 s on 16 vCPUs (AMD EPYC).", "rev-vdW-DF2 single point on a slab in our DFT code, with a search for lower electronic states, 3 runs (90 to 109 atoms): 22 to 648 s each on 16 vCPUs (AMD EPYC, Intel Xeon).", "r²SCAN+rVV10 single point on a slab in our DFT code, with a search for lower electronic states, 2 runs (90 to 109 atoms): 209 to 472 s each on 16 vCPUs (Intel Xeon).", "optB88-vdW single point on a slab in our DFT code, with a search for lower electronic states, 2 runs (90 to 109 atoms): 47 to 123 s each on 16 vCPUs (AMD EPYC, Intel Xeon).", "RPBE single point on a slab in our DFT code, with a search for lower electronic states, 2 runs (90 to 109 atoms): 50 to 205 s each on 16 vCPUs (AMD EPYC, Intel Xeon).", "searches for saddles and their ends with a learned potential, and not DFT (109 atoms): 37 s on one shared H100.", "rev-vdW-DF2 force constants of an adsorbate by finite differences in our DFT code, 4 runs (109 atoms): 369 to 1,394 s each on 16 vCPUs (AMD EPYC, Intel Xeon)."]}